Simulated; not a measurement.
{"formula": "TaMo3", "space_group": "Immm", "property": "relaxed structure and formation energy", "method": {"name": "r²SCAN", "program": "dft", "known_error": "On alloys and other crystals with few anions or none in our tests, it missed measured formation enthalpies by 0.05 eV per atom and volumes by 1.5% on average. Its competing phases and elements may have used one too. Put on one zero, their energies agreed within 0.13 meV per atom in nine of ten, but about one magnetic run in fifty ended in another state."}, "notes": ["A learned potential took the relaxation's first steps, and DFT finished it. No distortion of lower symmetry was looked for, except any that an order of spins or orbitals brings, so the crystal may be unstable against one.", "The values with spin–orbit coupling rest on a further run, with no atom moved. All the others leave it out.", "The hull is built from a list of measured and predicted phases of these elements, in the same method. Most of those were relaxed by a learned potential and then loosely by DFT, which in a few left the potential's cell as it was.", "In our tests the cohesive energies of 22 transition metals missed by 0.4 eV per atom on average, and a compound carries its elements' errors in proportion.", "The states at the Fermi level are averaged over about 0.1 eV.", "A label such as Mo1 counts that element's sites, in the structure's order.", "The formation energy is relative to bcc Ta and bcc Mo."], "structure": {"cell": {"a": 3.184, "b": 4.501, "c": 9.013}, "sites": [["Ta", "2a", 0, 0, 0], ["Mo", "2c", 0.5, 0.5, 0], ["Mo", "4j", 0.5, 0, 0.2538]], "relaxed_in": "r²SCAN", "before_relaxation": {"source": "a calculated one, made by putting other elements into a structure from the Materials Project or the Crystallography Open Database and relaxing it with the learned potential PET-OMat", "space_group": "Immm", "cell": {"a": 3.195, "b": 4.514, "c": 9.05}, "sites": [["Ta", "2a", 0, 0, 0], ["Mo", "2c", 0.5, 0.5, 0], ["Mo", "4j", 0.5, 0, 0.2542]]}}, "values": {"formation_energy_eV_per_atom": -0.131, "energy_above_hull_meV_per_atom": 10, "cohesive_energy_eV_per_atom": 6.34, "band_gap_eV": 0.0, "states_at_fermi_level_per_eV_per_atom": 0.43, "unenhanced_sommerfeld_coefficient_mJ_per_K2_per_mol_of_atoms": 1.0, "density_g_per_cm3": 12.05, "volume_Å3_per_atom": 16.14, "magnetic_order": "none", "formation_energy_with_spin_orbit_eV_per_atom": -0.134, "band_gap_with_spin_orbit_eV": 0.0, "states_at_fermi_level_with_spin_orbit_per_eV_per_atom": 0.43, "dimensions_of_bonding": 3, "is_polar": false, "nearest_neighbours_Å": {"Mo–Mo": 2.73, "Ta–Mo": 2.76}, "neighbours": {"Ta": "12 Mo (4 at 2.76, 4 at 2.79 and 4 at 3.16 Å) and 2 Ta at 3.18 Å", "Mo1": "10 Mo (4 at 2.73, 2 at 3.18 and 4 at 3.21 Å) and 4 Ta at 2.76 Å", "Mo2": "10 Mo (6 at 2.73 to 2.76 and 4 at 3.18 to 3.21 Å) and 4 Ta (2 at 2.79 and 2 at 3.16 Å)"}, "lowest_mixture_of_other_formulas": [{"formula": "TaMo4", "space_group": "I4/mmm", "share_of_atoms": 0.625, "formation_energy_eV_per_atom": -0.115, "structure_is_from": "Alexandria"}, {"formula": "TaMo2", "space_group": "I4/mmm", "share_of_atoms": 0.375, "formation_energy_eV_per_atom": -0.182, "structure_is_from": "OQMD"}], "energy_above_that_mixture_meV_per_atom": 10}, "notes_on_the_results": {"notes": ["Another structure of this formula, one from Alexandria in space group Imma, lies 8 meV per atom below the crystal. That structure has a formation energy of −0.138 eV per atom and 16.1 Å³ per atom, and is listed with 8 atoms in its primitive cell. On its own mesh of k-points, that structure's gap is zero in r²SCAN.", "No lower state came from starting with parallel spins."]}, "run_times": {"relaxation_and_ground_state": ["The learned potential PET-MAD, first guess at the structure, which DFT may not use (4 atoms): 14 s on 4 vCPUs (AMD EPYC).", "r²SCAN single point, 4 runs (4 atoms): from 4 s to 11 s (both of those: 480 k-points, spin-polarised, light settings) on 4 vCPUs, summing to 26 s.", "r²SCAN relaxation (4 atoms, 512 k-points, 7 steps): 9 s on 4 vCPUs (Intel Xeon 6975P-C).", "r²SCAN relaxation (4 atoms, 3,456 k-points, 5 steps): 9 s on 16 vCPUs (AMD EPYC).", "r²SCAN single point with band energies (4 atoms, 648 k-points, bands at 520 k-points): 11 s on 4 vCPUs (Intel Xeon 6975P-C).", "r²SCAN single point with density of states (4 atoms, 3,087 k-points): 12 s on 4 vCPUs (Intel Xeon 6975P-C).", "r²SCAN+SOC single point with density of states (4 atoms, 3,087 k-points): 51 s on 4 vCPUs (Intel Xeon 6975P-C).", "Together these used 11 vCPU-minutes."]}}